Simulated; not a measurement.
{"formula": "Na2SrPaS4", "space_group": "I-4m2", "property": "Bader charges", "method": {"name": "r²SCAN+rVV10, with Bader's analysis of the density", "program": "our DFT code", "known_error": "In our tests on over 100 crystals, our DFT code's and VASP's mean charges of an element differed by 0.01 e in the median, and by about 0.3 e at most, in perchlorates, where our DFT code's match a calculation with all the electrons."}, "notes": ["A Bader charge is not an oxidation state: in a salt it's usually smaller, and in an alloy it also counts how the atoms share the space.", "Our own script averages the atoms' charges, and gives any maximum of the density on a bond between two like atoms of a non-metal or metalloid to those atoms.", "The values leave out spin–orbit coupling.", "The remaining notes are on the crystal's structure and ground state.", "Few compounds of Pa have been made, so a missing competing phase is likelier than usual.", "A partly filled 5f shell has several states in r²SCAN, and a calculation can end in one that is up to 0.1 eV per atom above the lowest, with another gap and another ranking of the magnetic orders.", "r²SCAN puts the filled 5f levels of protactinium too high and the empty ones too low, so the real gap may be much wider than r²SCAN's.", "The ground state's two gaps alone don't show whether spin–orbit coupling has inverted the bands.", "With spin–orbit coupling a gap in r²SCAN+rVV10 is usually too narrow, unless the bands are inverted, so it needn't be nearer the real one than the gap without.", "r²SCAN+rVV10 can choose the wrong magnetic order, or give one to a crystal that really has none."], "caution": "The crystal's structure or ground state is in some doubt; see the notes after the results.", "values": {"mean_charges_e": {"Na": 0.86, "Sr": 1.5, "Pa": 2.24, "S": -1.37}, "mean_basin_volumes_Å3": {"Na": 9.5, "Sr": 17.8, "Pa": 20.9, "S": 34.2}}, "structure": {"cell": {"a": 5.694, "c": 11.998}, "sites": [["Na", "2a", 0, 0, 0], ["Na", "2c", 0, 0.5, 0.25], ["Sr", "2b", 0, 0, 0.5], ["Pa", "2d", 0, 0.5, 0.75], ["S", "4e", 0, 0, 0.2507], ["S", "4f", 0, 0.5, 0.5279]], "relaxed_in": "r²SCAN+rVV10", "starting_structure": "a calculated one from the Alexandria database"}, "ground_state": {"method": "r²SCAN+rVV10", "program": "our DFT code", "energy_above_hull_meV_per_atom": 43, "magnetic_order": "antiferromagnetic"}, "notes_on_the_results": {"notes": ["The remaining notes are on the crystal's structure and ground state.", "The ground state's moments on protactinium are the spins alone, without the orbital moments that spin–orbit coupling brings. The real moments on protactinium, and their order, may be quite different, or they may vanish."]}, "run_times": {"this_property": ["Our DFT code, r²SCAN+rVV10 single point with Bader charges (16 atoms, 5×5×5 k-mesh, spin-polarised): 47 s on 16 vCPUs (Intel Xeon)."]}}